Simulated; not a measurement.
{"formula": "Cu2UO2(AsO4)2", "space_group": "C2/m", "property": "orbital make-up of the electronic states", "method": {"name": "r²SCAN+U (U = 3 eV on Cu), with Löwdin's projections of the states", "program": "our DFT code", "known_error": "In our tests on eleven compounds of Cr to Ni, VASP's U, which acts on other orbitals than our DFT code's, gave the d states 1 to 9 points more of the valence edge, in one made the lowest empty state another band's, and moved the d states' centre up by up to 0.4 eV and the anion's p down by up to 0.6 in the five where those were compared, while another choice of orbitals often changes a share by 10 to 60% of itself."}, "notes": ["Our DFT code projects the states on free atoms' orbitals, made orthogonal by Löwdin's method, and our own script averages over energy, so counts and shares are approximate.", "A shell's centre is the mean energy of the middle 80% of its filled states, over all its element's atoms, and its marks are the means around their 10% and 90% points. Its count includes its share of the bonds, so a formally empty shell has one too.", "What a shell has below the lowest energy that is counted, as in the 2s bands of N, O and F, is left out, so its count can be short.", "Energies are from the valence-band top, and states are counted down to −12 eV, or −17 for As 4s. A shell may have gaps between its marks, so its centre is a mean and needn't be a level. Weight in a distant band can pull a mark far out, and the centre too.", "The U lowers the filled states of the shell that it acts on and raises the empty ones, so these figures depend on its size.", "In reality the 5f states of U are much changed by spin–orbit coupling and by correlation, which are left out, so their figures are only a rough guide.", "The shares of the highest filled and the lowest empty state are means over any states that are degenerate with them. Those within 0.3 eV can differ, since a flatter band nearby can outweigh that state.", "The rest of the states lies in shells that aren't named, such as most elements' outer s, or in no orbital, as between the atoms. Most metals' empty p shells aren't projected on, so their neighbours' counts and shares take in part of that weight.", "The d shell of U is wide enough to take in part of the neighbours' states, so its weight in the filled states can be too high.", "The remaining notes are on the crystal's structure and ground state.", "In our tests on ten oxides and oxychlorides of divalent Cu, the gap in r²SCAN with a U missed measured ones by 0.4 eV on average, and was from 1.0 too narrow to 0.4 too wide.", "With spin–orbit coupling a gap in r²SCAN+U is usually too narrow, so it needn't be nearer the real one than the gap without.", "r²SCAN+U can choose the wrong magnetic order, or give one to a crystal that really has none."], "caution": "The crystal's structure or ground state is in some doubt; see the notes after the results.", "structure": {"cell": {"a": 14.676, "b": 5.85, "c": 5.248, "beta": 110.4}, "sites": [["Cu", "4e", 0.25, 0.25, 0], ["U", "2c", 0, 0, 0.5], ["As", "4i", 0.3544, 0, 0.5973], ["O", "4i", 0.1008, 0, 0.8212], ["O", "4i", 0.2745, 0, 0.2686], ["O", "4i", 0.2862, 0, 0.8017], ["O", "8j", 0.0771, 0.2664, 0.3422]], "relaxed_in": "r²SCAN+U (U = 3 eV on Cu)", "starting_structure": "a guess, made by putting other elements into another crystal's structure, and relaxing or resizing it with learned potentials"}, "values": {"filled_shells": {"Cu 3d": {"electrons_per_atom": 9.2, "centre_eV": -3.29, "lower_mark_eV": -5.4, "upper_mark_eV": -1.4}, "U 6d": {"electrons_per_atom": 1.7, "centre_eV": -3.19, "lower_mark_eV": -5.8, "upper_mark_eV": -1.6}, "U 5f": {"electrons_per_atom": 2.6, "centre_eV": -1.6, "lower_mark_eV": -3.9, "upper_mark_eV": -0.1}, "As 4s": {"electrons_per_atom": 0.5, "centre_eV": -8.77, "lower_mark_eV": -11.2, "upper_mark_eV": -6.4}, "As 4p": {"electrons_per_atom": 1.2, "centre_eV": -4.86, "lower_mark_eV": -6.3, "upper_mark_eV": -2.2}, "O 2p": {"electrons_per_atom": 4.8, "centre_eV": -2.55, "lower_mark_eV": -6.1, "upper_mark_eV": -0.7}}, "shares_within_0.3_eV_of_the_valence_band_top_percent": {"O 2p": 63, "U 5f": 25, "Cu 3d": 4, "As 4p": 1, "the rest": 9}, "shares_within_0.3_eV_of_the_conduction_band_bottom_percent": {"Cu 3d": 68, "O 2p": 22, "U 5f": 2, "As 4p": 1, "As 4s": 1, "the rest": 5}, "shares_of_the_highest_filled_state_percent": {"O 2p": 58, "U 5f": 28, "Cu 3d": 5, "the rest": 8}, "shares_of_the_lowest_empty_state_percent": {"Cu 3d": 70, "O 2p": 19, "U 5f": 2, "As 4p": 1, "As 4s": 1, "the rest": 6}}, "ground_state": {"method": "r²SCAN+U", "program": "our DFT code", "energy_above_hull_meV_per_atom": 0, "magnetic_order": "antiferromagnetic"}, "notes_on_the_results": {"notes": ["The remaining notes are on the crystal's structure and ground state.", "The electrons with a U may settle in several states, and this is the lowest that a search found in this cell.", "The ground state's band edges weren't searched for again with spin–orbit coupling, so its gap with that may be too wide."]}, "run_times": {"this_property": ["Our DFT code, r²SCAN+U single point with density of states (30 atoms, 75 k-points, 726-point k-mesh for the density of states, spin-polarised): 73 s on 16 vCPUs (AMD EPYC)."]}}